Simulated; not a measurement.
{"series": "A film of polar (Pca2₁) Hf₀.₅Zr₀.₅O₂, at the polar bulk's lattice, between N-ended MoN(0001) electrodes", "what_changes": "the film's orientation", "about": "These values are gathered from the members' own records, and the series may have further members that aren't given here. A pair of members is compared in the methods that have both. The methods disagree on it if two put it in opposite orders, each by more than any stated margin, and it's otherwise too close to tell if one is within that margin. Signs are counted likewise. A percentage is null where the mean size is within the margin. Agreement between methods doesn't show that they're right.", "quantities": [{"quantity": "the electron barrier at the top electrode, with the polarisation pointing towards it, with HSE06's band edges, in eV", "methods_and_checks": ["Each is a shorted, periodic stack at 0 K, relaxed in r²SCAN+rVV10 in VASP from one domain, with interfaces that the learned potential PET-MAD proposed. The other methods are single points on that structure. The electrodes are strained onto the film, by amounts and in cells that can differ between members. An alloy is one ordered arrangement. A stack with an electrode of pure Fe, Co or Ni has collinear spin, and any other has no spin, even if it's magnetic. A barrier is the distance from the Fermi level to the film's band edge, extrapolated to its outermost cations along the straight line of the electrostatic potential at its middle's atoms, whose slope is the field. In a polar (001) fluorite that line is fitted with a tail from each face, which falls to 31% a plane, so its field is the one that the middle would have without the faces' distortions. The values with HSE06's edges are r²SCAN+rVV10's, moved by HSE06's shift of the edge in the film's bulk, so for one bulk their changes are r²SCAN+rVV10's own. These ideal interfaces miss our marks against measured ones, which are rough, oxidised and full of defects. Our 52 barriers with HSE06's edges are a mean of 0.6 eV (28%) off, counting three that we couldn't calculate as wholly wrong, and their changes between electrodes 0.47 eV (94%), with 71% of signs right. In GaN the Fermi level always came out too near the valence band, by up to 1.2 eV. In our own tests, HSE06 in the whole stack differed from its edges alone by a mean of 0.15 eV, and by up to 0.7 (25%). An electrode twice as thick moved two stacks' barriers by up to 0.07 eV (3%), and Quantum ESPRESSO matched VASP's PBEsol barriers to a mean of 0.01 eV (under 1%). Faces of nearly the same energy can have very different barriers, and the search can miss a lower one. Between HfO₂, Hf₀.₅Zr₀.₅O₂ and ZrO₂ on one electrode, beyond the usual shift between those films, 30% of the barriers differed by over 0.25 eV (14% of their mean), and the worst by 2.5 eV, which can reverse the change on switching. So such a difference may come from the face that was found, and not from the film or electrode."], "members": [{"member": "(001), 8 cation planes thick", "note": "Its cell has 26 Å², with an electrode strained by up to 8%. The film is reconstructed at the face that the polarisation points away from, which can move a barrier by several tenths of an eV. It has doubts on a distorted electrode and the k-mesh.", "HSE06's edges on r²SCAN+rVV10's line-up": 3.61}, {"note": "Its cell has 45 Å², with an electrode strained by up to 5%. It has doubts on a distorted electrode.", "HSE06's edges on r²SCAN+rVV10's line-up": 3.23}]}, {"quantity": "the electron barrier at the top electrode, with the polarisation pointing towards it, in eV", "methods_and_checks": ["Each is a shorted, periodic stack at 0 K, relaxed in r²SCAN+rVV10 in VASP from one domain, with interfaces that the learned potential PET-MAD proposed. The other methods are single points on that structure. The electrodes are strained onto the film, by amounts and in cells that can differ between members. An alloy is one ordered arrangement. A stack with an electrode of pure Fe, Co or Ni has collinear spin, and any other has no spin, even if it's magnetic. A barrier is the distance from the Fermi level to the film's band edge, extrapolated to its outermost cations along the straight line of the electrostatic potential at its middle's atoms, whose slope is the field. In a polar (001) fluorite that line is fitted with a tail from each face, which falls to 31% a plane, so its field is the one that the middle would have without the faces' distortions. These ideal interfaces miss our marks against measured ones, which are rough, oxidised and full of defects. Our 52 barriers with HSE06's edges are a mean of 0.6 eV (28%) off, counting three that we couldn't calculate as wholly wrong, and their changes between electrodes 0.47 eV (94%), with 71% of signs right. In GaN the Fermi level always came out too near the valence band, by up to 1.2 eV. In our own tests, HSE06 in the whole stack differed from its edges alone by a mean of 0.15 eV, and by up to 0.7 (25%). An electrode twice as thick moved two stacks' barriers by up to 0.07 eV (3%), and Quantum ESPRESSO matched VASP's PBEsol barriers to a mean of 0.01 eV (under 1%). Faces of nearly the same energy can have very different barriers, and the search can miss a lower one. Between HfO₂, Hf₀.₅Zr₀.₅O₂ and ZrO₂ on one electrode, beyond the usual shift between those films, 30% of the barriers differed by over 0.25 eV (14% of their mean), and the worst by 2.5 eV, which can reverse the change on switching. So such a difference may come from the face that was found, and not from the film or electrode."], "members": [{"member": "(001), 8 cation planes thick", "note": "Its cell has 26 Å², with an electrode strained by up to 8%. The film is reconstructed at the face that the polarisation points away from, which can move a barrier by several tenths of an eV. It has doubts on a distorted electrode and the k-mesh.", "r²SCAN+rVV10": 3.19, "PBEsol": 2.82, "LDA": 2.79, "RPBE": 2.9, "TASK": 3.7}, {"note": "Its cell has 45 Å², with an electrode strained by up to 5%. It has doubts on a distorted electrode.", "r²SCAN+rVV10": 2.81, "PBEsol": 2.42, "LDA": 2.39, "RPBE": 2.49, "TASK": 3.3}], "agreement": {"margin": 0.05, "all methods": {"on_each_member's_sign": {"agree": 2, "disagree": 0}, "on_each_pair's_order": {"disagree": 0}}, "PBEsol against r²SCAN+rVV10": {"on_each_member's_sign": {"agree": 2, "disagree": 0}, "on_each_pair's_order": {"disagree": 0}, "mean_difference": -0.38, "mean_absolute_difference_as_percent_of_the_mean_size": 12.7, "mean_absolute_difference_in_changes_between_members_as_percent_of_their_mean_size": 5.3}, "LDA against r²SCAN+rVV10": {"on_each_member's_sign": {"agree": 2, "disagree": 0}, "on_each_pair's_order": {"disagree": 0}, "mean_difference": -0.41, "mean_absolute_difference_as_percent_of_the_mean_size": 13.7, "mean_absolute_difference_in_changes_between_members_as_percent_of_their_mean_size": 5.3}, "RPBE against r²SCAN+rVV10": {"on_each_member's_sign": {"agree": 2, "disagree": 0}, "on_each_pair's_order": {"disagree": 0}, "mean_difference": -0.305, "mean_absolute_difference_as_percent_of_the_mean_size": 10.2, "mean_absolute_difference_in_changes_between_members_as_percent_of_their_mean_size": 7.9}, "TASK against r²SCAN+rVV10": {"on_each_member's_sign": {"agree": 2, "disagree": 0}, "on_each_pair's_order": {"disagree": 0}, "mean_difference": 0.5, "mean_absolute_difference_as_percent_of_the_mean_size": 16.7, "mean_absolute_difference_in_changes_between_members_as_percent_of_their_mean_size": 5.3}}}, {"quantity": "the electron barrier at the top electrode, with the polarisation pointing away from it, with HSE06's band edges, in eV"}, {"quantity": "the electron barrier at the top electrode, with the polarisation pointing away from it, in eV"}, {"quantity": "the upward polarisation in the film's middle, as a share of the bulk's at the same strain, after relaxing from the upward state", "methods_and_checks": ["Each is a shorted, periodic stack at 0 K, relaxed in r²SCAN+rVV10 in VASP from one domain, with interfaces that the learned potential PET-MAD proposed. The other methods are single points on that structure. The electrodes are strained onto the film, by amounts and in cells that can differ between members. An alloy is one ordered arrangement. A stack with an electrode of pure Fe, Co or Ni has collinear spin, and any other has no spin, even if it's magnetic. The barriers' changes on switching also miss our mark. Eight are a mean of 0.7 eV (130%) from measured ones, which is worse than guessing no change. SrRuO₃'s screening length on BaTiO₃ is 2.1 and 3.4 times two measured ones. An electrode twice as thick moved two stacks' changes by 0.05 eV (14 and 10%). Faces of nearly the same energy can have very different barriers, and the search can miss a lower one. Between HfO₂, Hf₀.₅Zr₀.₅O₂ and ZrO₂ on one electrode, beyond the usual shift between those films, 30% of the barriers differed by over 0.25 eV (14% of their mean), and the worst by 2.5 eV, which can reverse the change on switching. So such a difference may come from the face that was found, and not from the film or electrode."], "members": [{"member": "(001), 8 cation planes thick", "note": "Its cell has 26 Å², with an electrode strained by up to 8%. The film is reconstructed at the face that the polarisation points away from, which can move a barrier by several tenths of an eV. It has doubts on a distorted electrode and the k-mesh.", "r²SCAN+rVV10": 1.08}, {"note": "Its cell has 45 Å², with an electrode strained by up to 5%. It has doubts on a distorted electrode.", "r²SCAN+rVV10": 0.84}]}, {"quantity": "the top electrode's electron barrier with the polarisation pointing away from it, less that with it pointing towards it, in eV"}, {"quantity": "the top electrode's effective screening length, in Å"}, {"quantity": "the field along the polarisation, in MV/cm"}]}